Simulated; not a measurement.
{"formula": "Y3Mn3S8", "space_group": "R-3m", "property": "relaxed structure and formation energy", "method": {"name": "r²SCAN", "program": "dft", "known_error": "On magnetic metals in our tests, it missed measured formation enthalpies by 0.08 eV per atom and volumes by 2% on average. Its competing phases and elements may have used any of our builds. Put on one zero, their energies agreed within 0.13 meV per atom in nine of ten, but about one magnetic run in fifty ended in another state."}, "notes": ["A learned potential took the relaxation's first steps, and DFT finished it. No distortion of lower symmetry was looked for, except any that an order of spins or orbitals brings, so the crystal may be unstable against one.", "The hull is built from a list of measured and predicted phases of these elements, in the same method. Most of those were relaxed by a learned potential and then loosely by DFT, which in a few left the potential's cell as it was.", "In our tests the cohesive energies of 22 transition metals missed by 0.4 eV per atom on average, and a compound carries its elements' errors in proportion.", "The states at the Fermi level are averaged over about 0.1 eV.", "A label such as Mn1 counts that element's sites, in the structure's order.", "Our list of phases has no other structure of this formula, so none was compared.", "Without a U, r²SCAN can turn an insulating sulfide or selenide with moments into a metal, as r²SCAN did GaV₄S₈ in our tests, though most such metals had no gap in HSE06 either.", "r²SCAN can give a metal moments that are too large, or that the real one lacks, and can choose the wrong order."], "caution": "Some of these results are doubtful; see the notes after them.", "structure": {"cell": {"a": 7.751, "c": 18.609}, "sites": [["Y", "9d", 0.5, 0, 0.5], ["Mn", "3a", 0, 0, 0], ["Mn", "6c", 0, 0, 0.3764], ["S", "6c", 0, 0, 0.2473], ["S", "18h", 0.1574, 0.8426, 0.0783]], "relaxed_in": "r²SCAN", "before_relaxation": {"source": "a calculated one from the Alexandria database", "space_group": "R-3m", "cell": {"a": 7.753, "c": 18.599}, "sites": [["Y", "9d", 0.5, 0, 0.5], ["Mn", "3a", 0, 0, 0], ["Mn", "6c", 0, 0, 0.3767], ["S", "6c", 0, 0, 0.2482], ["S", "18h", 0.1577, 0.8423, 0.0777]]}}, "values": {"formation_energy_eV_per_atom": -1.707, "energy_above_hull_meV_per_atom": 67, "cohesive_energy_eV_per_atom": 4.97, "band_gap_eV": 0.0, "states_at_fermi_level_per_eV_per_atom": 0.19, "unenhanced_sommerfeld_coefficient_mJ_per_K2_per_mol_of_atoms": 0.44, "density_g_per_cm3": 3.54, "volume_Å3_per_atom": 23.05, "magnetic_order": "ferromagnetic", "kind_of_order_is_decided_in_this_method": false, "net_moment_μB_per_formula_unit": 14.0, "dimensions_of_bonding": 3, "is_polar": false, "nearest_neighbours_Å": {"Mn–S": 2.4, "Y–S": 2.69}, "neighbours": {"Y": "6 S (2 at 2.69 and 4 at 2.73 Å) [YS₆ octahedron, angles 84 to 96°]", "Mn1": "6 S at 2.57 Å [MnS₆ octahedron]", "Mn2": "4 S (1 at 2.40 and 3 at 2.45 Å) [MnS₄ tetrahedron, angles 106 to 113°]", "S1": "1 Mn at 2.40 Å and 3 Y at 2.69 Å", "S2": "2 Mn at 2.45 and 2.57 Å and 2 Y at 2.73 Å"}, "shortest_distances_of_other_pairs_Å": {"Y–Mn": 3.82, "Y–Y": 3.88}, "lowest_mixture_of_other_formulas": [{"formula": "Y2S3", "space_group": "Ia-3", "share_of_atoms": 0.536, "formation_energy_eV_per_atom": -2.408, "structure_is_by_analogy": true}, {"formula": "MnS", "space_group": "F-43m", "share_of_atoms": 0.357, "formation_energy_eV_per_atom": -1.12, "structure_is_from": "the Materials Project"}, {"formula": "MnS2", "space_group": "P-3m1", "share_of_atoms": 0.107, "formation_energy_eV_per_atom": -0.782, "structure_is_by_analogy": true}], "energy_above_that_mixture_meV_per_atom": 67}, "notes_on_the_results": {"notes": ["Through its 6 S, Y shares edges with 4 Y and 2 Mn, and corners with 6 Mn. Through its 6 S, Mn1 shares edges with 6 Y, and corners with 6 Mn (Mn–S–Mn 130°). Through its 4 S, Mn2 shares corners with 9 Y and 3 Mn (Mn–S–Mn 130°).", "The formation energy is relative to hcp Y (ferromagnetic in r²SCAN, unlike the real metal; the moments lower that metal by about 40 meV per Y atom), antiferromagnetic δ-Mn (lower in r²SCAN than its usual form) and orthorhombic S₈.", "The Y₂S₃ in the mixture lies 9 meV per atom below a measured form, which is in space group P2_1/m (COD 4030479).", "The MnS in the mixture lies 45 meV per atom below its usual form, which is in space group Fm-3m (COD 9008675).", "The magnetic order is undecided, since the lowest states are too close to rank with confidence.", "It has no gap, as the valence and conduction bands overlap, by at least 0.35 eV."]}, "run_times": {"relaxation_and_ground_state": ["The learned potential PET-OMat, first guess at the structure, which DFT may not use (14 atoms): 13 s on 4 vCPUs (AMD EPYC).", "r²SCAN single point, 4 runs (14 atoms, spin-polarised): from 5 s (3×3×3 k-mesh) to 24 s (5×5×5 k-mesh, light settings) on 4 vCPUs, summing to 53 s.", "r²SCAN single point, 16 runs (spin-polarised): from 8 s (14 atoms, 6×6×6 k-mesh, light settings) to 81 s (56 atoms, 64 k-points, light settings) on 16 vCPUs, summing to 6.3 min.", "r²SCAN relaxation, 2 runs (14 atoms, 5×5×5 k-mesh, spin-polarised, 5 steps): 9 to 20 s each on 16 vCPUs.", "r²SCAN single point with band energies, 5 runs (14 atoms, 400 k-points, spin-polarised): from 13 s (bands at 10 k-points) to 23 s (bands at 101 k-points) on 16 vCPUs (AMD EPYC), summing to 84 s.", "Together these used 2.3 vCPU-hours."]}}